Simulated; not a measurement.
{"formula": "LaPdP", "space_group": "P6_3/mmc", "property": "Raman spectrum", "method": {"name": "harmonic modes at Γ, from force constants by perturbation theory in r²SCAN", "program": "The DFT code, with our own scripts for the modes and their symmetries", "known_error": "In our tests on 8 metals, half of 23 measured Raman lines were met within 2.1%, but three were 13 to 15% off."}, "notes": ["Only a few kinds of bond are examined in naming a mode's motion, so it may also stretch others.", "The lines' areas aren't calculated.", "The k-points can move a metal's low modes far: in our tests a denser mesh raised one by half in one metal, and made a large imaginary one real in another."], "caution": "Some of these results are doubtful; see the notes after them.", "structure": {"cell": {"a": 4.277, "c": 8.005}, "sites": [["La", "2a", 0, 0, 0], ["Pd", "2c", "1/3", "2/3", 0.25], ["P", "2d", "1/3", "2/3", 0.75]], "relaxed_in": "r²SCAN", "starting_structure": "a calculated one from the Materials Project"}, "values": {"lines_allowed_by_symmetry": 2, "strongest_line_cm-1": null, "strongest_line_percent_of_area": null, "strongest_line_efficiency_1e-9_per_cm_per_sr": null, "total_efficiency_1e-9_per_cm_per_sr": null, "lines": [{"frequency_cm-1": 88, "symmetry": "E2g", "kinetic_energy_and_motion": "Pd 87%"}, {"frequency_cm-1": 268, "symmetry": "E2g", "kinetic_energy_and_motion": "P 87%; stretches Pd–P"}], "optical_modes_by_where_symmetry_allows_them": {"Raman": "2E2g", "infrared": "2A2u + 2E1u", "neither Raman nor infrared": "2B1g + B2u + E2u"}}, "ground_state": {"method": "r²SCAN", "program": "dft", "energy_above_hull_meV_per_atom": 0, "magnetic_order": "none"}, "notes_on_the_results": {"notes": ["In r²SCAN the crystal has no gap, so any laser would be in resonance.", "A separate calculation of its harmonic spectrum, by frozen waves, found no imaginary mode at its own wavevectors."]}, "run_times": {"this_property": ["r²SCAN DFPT Γ-point phonons with their ground state (6 atoms, 864 k-points): 2.5 min on 16 vCPUs (AMD EPYC)."]}}